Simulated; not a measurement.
{"formula": "K3Mo10O30", "space_group": "C2/m", "property": "the elastic constants, and the bulk, shear and Young's moduli, in a hybrid", "method": {"name": "small strains in a hybrid, starting from the crystal as relaxed in B3LYP", "program": "dft", "run_in": "B3LYP", "as_run": ["The DFT code strained the relaxed crystal in B3LYP. Its stresses are corrected for a coarse k-mesh by runs of r²SCAN. r²SCAN has next to no gap there, so a second coarse mesh checks that correction. With unscreened exchange a metal's shear constants may be further off."], "by_quantity": ["bulk modulus: B3LYP, Hill's mean"], "in_general": "The crystal is strained slightly along each independent direction, in the hybrid that relaxed it and its own magnetic order. Each cell's atoms are relaxed on a coarse k-mesh, and r²SCAN's change of stress on a fine one corrects for that, except in a magnetic or correlated insulator, or where a strain nearly closes r²SCAN's gap. The moduli are Hill's means at 0 K. The DFT code relaxes the crystal and each strained cell's atoms, and gives the stresses. Our own scripts combine them and fit the constants.", "caveats": ["Those differ slightly, which adds to the error of any difference between the runs, and can by itself fail a check."]}, "caution": "Some of these results are doubtful; see the notes after them.", "values": {"bulk_modulus_in_GPa": 44, "shear_modulus_in_GPa": 27, "Young's_modulus_in_GPa": 68}, "structure": {"cell": {"a": 19.146, "b": 7.546, "c": 10.347, "beta": 120.39}, "sites": [["K", "2a", 0, 0, 0], ["K", "4i", 0.3144, 0, 0.7665], ["Mo", "4i", 0.2777, 0, 0.3281], ["Mo", "8j", 0.0754, 0.245, 0.454], ["Mo", "8j", 0.1398, 0.2505, 0.8469], ["O", "4e", 0.25, 0.25, 0], ["O", "4i", 0.0775, 0, 0.4862], ["O", "4i", 0.1431, 0, 0.8295], ["O", "4i", 0.1854, 0, 0.1697], ["O", "4i", 0.2571, 0, 0.4702], ["O", "4i", 0.3442, 0, 0.19], ["O", "4i", 0.4163, 0, 0.5117], ["O", "8j", 0.0384, 0.2526, 0.6475], ["O", "8j", 0.0941, 0.2773, 0.948], ["O", "8j", 0.0951, 0.2451, 0.3128], ["O", "8j", 0.1814, 0.2598, 0.6553]], "relaxed_in": "B3LYP", "starting_structure": "a measured one from the Crystallography Open Database"}, "notes_on_the_results": {"notes": ["The DFT code strained the relaxed crystal in B3LYP. Its stresses are corrected for a coarse k-mesh by runs of r²SCAN. r²SCAN has next to no gap there, so a second coarse mesh checks that correction. With unscreened exchange a metal's shear constants may be further off.", "Elastic constants in GPa (atoms relaxed under strains of about 2%, x along a and y in the plane of a and b): C₁₁ = 34.8, C₁₂ = 20.5, C₁₃ = 29.7, C₂₂ = 242, C₂₃ = 26.0, C₃₃ = 96.7, C₄₄ = 34.6, C₅₅ = 28.9, C₆₆ = 20.9, C₁₅ = 9.2, C₂₅ = 0.6, C₃₅ = 32.6, C₄₆ = 14.8.", "A polycrystal, by Hill's mean: bulk modulus 43.6 GPa, shear modulus 27.4 GPa, Young's modulus 68.1 GPa, Poisson's ratio 0.24. The crystal is so anisotropic that the mean is only a rough guide, since Reuss's and Voigt's bounds put the bulk modulus between 28.7 and 58.5 GPa and the shear modulus between 18.2 and 36.7 GPa.", "A strain moves atoms by up to 0.14 Å, so a constant may depend on the strain's size.", "With 10 k-points on the coarse mesh in place of 9, the bulk and shear moduli are 43.6 and 27.5 GPa, and single strains' stiffnesses move by up to 2%.", "Held at B3LYP's lattice and not its own, and with its atoms relaxed, r²SCAN gives a bulk modulus of 36.0 GPa and a shear modulus of 25.9 GPa."], "on_the_method": {"caveats": ["With 10 k-points on the coarse mesh in place of 9, the bulk and shear moduli are 43.6 and 27.5 GPa, and single strains' stiffnesses move by up to 2%."]}}, "run_times": {"this_calculation": ["r²SCAN relaxation in a fixed cell for the elastic constants, 9 runs (43 atoms, 245 k-points): from 9.6 min (7 steps) to 37 min (12 steps) on 16 vCPUs (Intel Xeon), summing to 3.0 h.", "B3LYP relaxation in a fixed cell for the elastic constants, 8 runs (43 atoms, 9 k-points): from 9.7 min to 38 min (both of those: 7 steps) on 16 vCPUs, summing to 3.1 h.", "r²SCAN single point for the elastic constants, 13 runs (43 atoms): from 18 s (9 k-points) to 23 s (10 k-points) on 4 vCPUs (AMD EPYC), summing to 4.4 min.", "r²SCAN single point for the elastic constants, 3 runs (43 atoms, 10 k-points): 6 to 16 s each on 16 vCPUs, summing to 37 s.", "r²SCAN single point for the elastic constants, 8 runs (43 atoms, 245 k-points): 52 s to 2.9 min each on 16 vCPUs, summing to 14 min.", "B3LYP single point for the elastic constants, 3 runs (43 atoms, 10 k-points): 2.9 to 3.3 min each on 32 vCPUs (Intel Xeon), summing to 9.2 min.", "B3LYP single point for the elastic constants, 5 runs (43 atoms, 10 k-points): 4.8 to 13 min each on 16 vCPUs (Intel Xeon), summing to 49 min.", "Together these used 119 vCPU-hours."]}}